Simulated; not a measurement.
{"formula": "TiH2", "space_group": "Fm-3m", "property": "relaxed structure and ground state", "method": {"name": "rev-vdW-DF2", "program": "VASP 6.6.1", "in_general": "The crystal is relaxed with density functional theory in VASP, a plane-wave PAW code, using rev-vdW-DF2, a nonlocal van der Waals functional, with spin. DFT starts from a learned potential's guess (PET-MAD or PET-OMat) where that lies near the starting structure, and from the starting structure too where the guess goes far. A few collinear magnetic orders are tried wherever a moment survives, and the relaxation keeps the starting symmetry unless such an order lowers it. All this is at 0 K, for perfectly ordered crystals, without zero-point energy, spin–orbit coupling or a Hubbard U. VASP gives the energies, forces and stresses, and our own optimiser moves the atoms and the cell, with the stress corrected for the finite cutoff."}, "structure": {"cell": {"a": 4.404}, "sites": [["Ti", "4a", 0, 0, 0], ["H", "8c", 0.25, 0.25, 0.25]], "relaxed_in": "rev-vdW-DF2", "starting_structure": "a calculated one from the Materials Project", "before_relaxation": {"space_group": "Fm-3m", "cell": {"a": 4.409}, "sites": [["Ti", "4a", 0, 0, 0], ["H", "8c", 0.25, 0.25, 0.25]]}}, "values": {"volume_Å3_per_atom": 7.12, "density_g_per_cm3": 3.88, "formation_energy_eV_per_atom": -0.519, "band_gap_eV": 0.0, "magnetic_order": "none"}, "measured": ["Measured at an unlisted temperature, in space group I4/mmm: a = 3.193 Å and c = 4.267 Å (Yakel, Acta Crystallographica 11, 46, 1958; COD 2310984). That crystal had deuterium in place of hydrogen. The relaxed volume is 1.8% smaller. The relaxed crystal is more symmetric than the measured one: its cell's shape differs by strains of up to 3.8%."], "notes_on_the_results": {"notes": ["Relaxed TiH₂: space group Fm-3m, 3 atoms in the primitive cell, 7.12 Å³ per atom, 3.88 g/cm³", "Neighbours: Ti has 8 H at 1.91 Å and 12 Ti at 3.11 Å [TiH₈ cube]. H has 4 Ti at 1.91 Å.", "Formation energy: −0.519 eV per atom, from ω-Ti (space group P6/mmm; rev-vdW-DF2 puts this form 11 meV per atom lower than hcp Ti) and H₂ molecules.", "Magnetism: no moments. Weak ones appear on a coarse mesh of k-points, but not on the finest.", "Band gap (rev-vdW-DF2): none, so it is a metal. The density of states at the Fermi level, averaged over about 0.1 eV, is 0.70 per eV per atom."]}, "run_times": {"this_calculation": ["The learned potential PET-MAD, first guess at the structure, which DFT may not use (3 atoms): 11 s on 4 vCPUs (AMD EPYC).", "VASP, rev-vdW-DF2 single point, 3 runs (3 atoms, light settings): from 11 s (10×10×10 k-mesh) to 17 s (6×6×6 k-mesh, spin-polarised) on 16 vCPUs (AMD EPYC), summing to 41 s.", "The learned potential PET-OMat, finite-difference Hessian to precondition DFT's relaxation, 4 runs (3 atoms): 7 to 9 s each on 4 vCPUs (AMD EPYC), summing to 31 s.", "VASP, rev-vdW-DF2 relaxation, 4 runs (3 atoms, 3 steps): from 34 s (17×17×17 k-mesh) to 73 s (17×17×17 k-mesh, spin-polarised) on 16 vCPUs (AMD EPYC), summing to 3.9 min.", "VASP, rev-vdW-DF2 single point with band energies (3 atoms, 2,000 k-points, bands at 177 k-points): 16 s on 16 vCPUs (AMD EPYC).", "Together these used 80 vCPU-minutes."]}}